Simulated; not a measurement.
{"formula": "ZrRhIn2", "space_group": "I4/mmm", "property": "relaxed structure and formation energy", "method": {"name": "r²SCAN", "program": "dft", "known_error": "On alloys and other crystals with few anions or none in our tests, it missed measured formation enthalpies by 0.05 eV per atom and volumes by 1.5% on average. Its competing phases and elements may have used any of our builds. Put on one zero, their energies agreed within 0.13 meV per atom in nine of ten, but about one magnetic run in fifty ended in another state."}, "notes": ["A learned potential took the relaxation's first steps, and DFT finished it. No distortion of lower symmetry was looked for, except any that an order of spins or orbitals brings, so the crystal may be unstable against one.", "The hull is built from a list of measured and predicted phases of these elements, in the same method. Most of those were relaxed by a learned potential and then loosely by DFT, which in a few left the potential's cell as it was.", "In our tests the cohesive energies of 22 transition metals missed by 0.4 eV per atom on average, and a compound carries its elements' errors in proportion.", "The states at the Fermi level are averaged over about 0.1 eV.", "A label such as In1 counts that element's sites, in the structure's order.", "The formation energy is relative to ω-Zr (lower in r²SCAN than its usual form), fcc Rh and tetragonal In.", "Our list of phases has no other structure of this formula, so none was compared."], "structure": {"cell": {"a": 4.383, "c": 16.345}, "sites": [["Zr", "4e", 0, 0, 0.1367], ["Rh", "4d", 0, 0.5, 0.25], ["In", "4c", 0, 0.5, 0], ["In", "4e", 0, 0, 0.3521]], "relaxed_in": "r²SCAN", "before_relaxation": {"source": "a calculated one from the Alexandria database", "space_group": "I4/mmm", "cell": {"a": 4.421, "c": 16.378}, "sites": [["Zr", "4e", 0, 0, 0.1362], ["Rh", "4d", 0, 0.5, 0.25], ["In", "4c", 0, 0.5, 0], ["In", "4e", 0, 0, 0.3532]]}}, "values": {"formation_energy_eV_per_atom": -0.544, "energy_above_hull_meV_per_atom": 52, "cohesive_energy_eV_per_atom": 4.53, "band_gap_eV": 0.0, "states_at_fermi_level_per_eV_per_atom": 0.65, "unenhanced_sommerfeld_coefficient_mJ_per_K2_per_mol_of_atoms": 1.53, "density_g_per_cm3": 8.96, "volume_Å3_per_atom": 19.63, "magnetic_order": "none", "dimensions_of_bonding": 3, "is_polar": false, "nearest_neighbours_Å": {"Rh–In": 2.76, "Zr–Rh": 2.87, "In–In": 3.1}, "neighbours": {"Zr": "4 Rh at 2.87 Å and 8 In (4 at 3.10 and 4 at 3.13 Å)", "Rh": "4 In at 2.76 Å, 4 Zr at 2.87 Å and 4 Rh at 3.10 Å [distorted cuboctahedron]", "In1": "8 In (4 at 3.10 and 4 at 3.26 Å) and 4 Zr at 3.13 Å [cuboctahedron]", "In2": "4 Rh at 2.76 Å, 4 Zr at 3.10 Å and 4 In at 3.26 Å"}, "lowest_mixture_of_other_formulas": [{"formula": "Zr3Rh2In3", "space_group": "P-62m", "share_of_atoms": 0.667, "formation_energy_eV_per_atom": -0.697, "structure_is_by_analogy": true}, {"formula": "RhIn3", "space_group": "P4_2/mnm", "share_of_atoms": 0.333, "formation_energy_eV_per_atom": -0.392, "structure_is_from": "the Materials Project"}], "energy_above_that_mixture_meV_per_atom": 52}, "notes_on_the_results": {"notes": ["No lower state came from starting with parallel or opposed spins."]}, "run_times": {"relaxation_and_ground_state": ["The learned potential PET-MAD, first guess at the structure, which DFT may not use (8 atoms): 16 s on 4 vCPUs (Intel Xeon).", "r²SCAN single point, 11 runs: from 7 s (8 atoms, 243 k-points, light settings) to 56 s (16 atoms, 128 k-points, spin-polarised, light settings) on 4 vCPUs, summing to 3.1 min.", "r²SCAN single point, 2 runs (16 atoms, spin-polarised, light settings): 17 s (144 k-points) and 29 s (128 k-points) on 16 vCPUs (AMD EPYC).", "r²SCAN relaxation (8 atoms, 243 k-points, 5 steps): 16 s on 4 vCPUs (Intel Xeon).", "r²SCAN single point with band energies (8 atoms, 400 k-points, bands at 157 k-points): 8 s on 16 vCPUs (Intel Xeon).", "Together these used 29 vCPU-minutes."]}}